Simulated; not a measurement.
{"formula": "BaPd2In2Ga", "space_group": "P4/mmm", "property": "Bader charges", "method": {"name": "r²SCAN, with Bader's analysis of the density", "program": "our DFT code", "known_error": "In our tests on over 100 crystals, our DFT code's and VASP's mean charges of an element differed by 0.01 e in the median, and by about 0.3 e at most, in perchlorates, where our DFT code's match a calculation with all the electrons."}, "notes": ["A Bader charge is not an oxidation state: in a salt it's usually smaller, and in an alloy it also counts how the atoms share the space.", "Our own script averages the atoms' charges, and gives any maximum of the density on a bond between two like atoms of a non-metal or metalloid to those atoms.", "Electrons between the atoms, as in an electride, count as an atom's unless the density has a maximum there."], "values": {"mean_charges_e": {"Ba": 1.24, "Pd": -0.8, "In": 0.03, "Ga": 0.28}, "mean_basin_volumes_Å3": {"Ba": 29.1, "Pd": 22.9, "In": 27.8, "Ga": 15.6}}, "structure": {"cell": {"a": 4.783, "c": 6.389}, "sites": [["Ba", "1a", 0, 0, 0], ["Pd", "2e", 0, 0.5, 0.5], ["In", "2h", 0.5, 0.5, 0.2558], ["Ga", "1b", 0, 0, 0.5]], "relaxed_in": "r²SCAN", "starting_structure": "a calculated one from the Alexandria database"}, "ground_state": {"method": "r²SCAN", "program": "our DFT code", "energy_above_hull_meV_per_atom": 98, "magnetic_order": "none"}, "run_times": {"this_property": ["Our DFT code, r²SCAN single point with Bader charges (6 atoms, 640 k-points): 31 s on 4 vCPUs (Intel Xeon)."]}}